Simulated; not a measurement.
{"property": "how strain changes a point defect's energies", "host": "fcc Au", "formula": "Au", "defect": "Si on a site of Au", "symbol": "Si_Au", "method": "Plane-wave PAW DFT, in a supercell of 108 sites with 6×6×6 k-points, Methfessel–Paxton smearing of 0.2 eV and the defect's own symmetry, at 0 K and without vibrations, dispersion or spin–orbit coupling. It started on that site and was rattled and relaxed, and no other site was searched. PBEsol relaxed the atoms to 0.005 eV/Å without strain, and to 0.01 at each strain of the series. r²SCAN and RPBE each moved the atoms again, without strain. Each method has its own lattice and elastic constants, and its cutoff's middle is 390 eV in PBEsol, 450 eV in r²SCAN and 390 eV in RPBE. Each relaxed cell was searched for lower electronic states of that symmetry. A strained one starts from the unstrained structure and magnetic order, so another form may come lower under strain. Dipoles come from the stress less the perfect supercell's, averaged over the defect's own symmetry.", "known_error": "On about 4×4×4 k-points the main method (PBEsol, or RPBE in Fe, Co and Ni) missed 63 measured volumes of solutes and vacancies in elemental metals by just over 25% of their mean size on average, with every clear sign right, which narrowly fails a mark that was set beforehand. It was worst in iron and for both vacancies that were checked, whose contractions came out about twice the measured ones. No compound was checked. The series' departures from straight lines depend on the k-mesh, and are unsure.", "definitions": "Strain and stress are positive in tension. The conventional cell's a lies along x and its b in the plane of x and y, and tensors are listed as xx, yy, zz, yz, xz and xy. The elastic dipole is minus the formation energy's slope in the strain, with the atoms' chemical potentials fixed. The relaxation volume is that energy's slope in the pressure, where 1 Å³ is 6.24 meV/GPa. It's the crystal's change of volume at a fixed number of sites. An atom's listed neighbours are only its nearest, and may leave out bonds that are over about a tenth longer. Under biaxial strain the crystal is a film on the named plane with a free face, and under uniaxial stress a bar along the named direction with free sides, both by linear elasticity.", "notes": [], "host_crystal": {"space_group": "Fm-3m", "a_b_c_Å": {"PBEsol": [4.083, 4.083, 4.083], "r²SCAN": [4.124, 4.124, 4.124], "RPBE": [4.198, 4.198, 4.198]}, "volume_per_atom_Å3": {"PBEsol": 17.01, "r²SCAN": 17.54, "RPBE": 18.5}, "bulk_modulus_GPa": {"PBEsol": 175, "r²SCAN": 154, "RPBE": 121}, "elastic_constants_in_PBEsol_GPa": {"C11": 193, "C12": 166, "C44": 34}}, "structure_in_PBEsol": {"point_group_within_0.04_Å": "m-3m", "in_words": "One Si has 12 Au at 2.85 Å, and lies on a site of Au, which in the perfect crystal has 12 neighbours at a mean 2.89 Å.", "nearest_atoms_Å": ["Si 0.00 0.00 0.00", "Au 2.02 2.02 0.00", "Au 2.02 0.00 2.02", "Au 2.02 0.00 -2.02", "Au -2.02 2.02 0.00", "Au -2.02 -2.02 0.00", "Au 0.00 -2.02 -2.02", "Au -2.02 0.00 2.02", "Au 0.00 2.02 2.02", "Au 0.00 -2.02 2.02", "Au 2.02 -2.02 0.00", "Au -2.02 0.00 -2.02", "Au 0.00 2.02 -2.02"]}, "Bader_charges_and_volumes_in_PBEsol": "Si +0.66 e and 13.2 Å³", "elastic_dipole_eV": {"PBEsol": [-1.7, -1.7, -1.7, 0.0, 0.0, 0.0], "r²SCAN": [-2.1, -2.1, -2.1, 0.0, 0.0, 0.0], "RPBE": [-2.0, -2.0, -2.0, 0.0, 0.0, 0.0]}, "relaxation_volume_Å3": {"PBEsol": -1.6, "r²SCAN": -2.2, "RPBE": -2.6}, "slopes_of_the_formation_energy": {"meV_per_%_of_biaxial_strain": {"(1 1 1)": {"PBEsol": 11, "r²SCAN": 11, "RPBE": 12}}, "meV_per_%_of_strain_under_uniaxial_stress": {"[1 0 0]": {"PBEsol": 1, "r²SCAN": 1, "RPBE": 2}}}, "agreement_of_the_methods": "Each of the defect's volumes and slopes has 3 methods. Of the 2 that aren't close to zero, they agree on every sign, and their range is a median 24% of the largest size.", "series_in_PBEsol": {"hydrostatic_pressure": {"volume_change_%": [-1.5, 0.0, 1.5], "pressure_GPa": [2.75, 0.0, -2.5], "defect": {"change_in_formation_energy_meV": [-28, 0, 24], "mean_distance_from_Si_to_its_12_nearest_Au_Å": [2.839, 2.853, 2.867]}}, "biaxial_strain_on_(1 1 1)": {"strain_%": [-2.0, -1.0, 0.0, 1.0, 2.0], "stress_GPa": [-4.1, -1.83, 0.0, 1.45, 2.59], "volume_change_per_unit_strain": 0.62, "defect": {"change_in_formation_energy_meV": [-95, -43, 0, -19, -45], "mean_distance_from_Si_to_its_12_nearest_Au_Å": [2.841, 2.847, 2.853, 2.86, 2.867]}}, "uniaxial_stress_along_[1 0 0]": {"strain_%": [-1.0, 0.0, 1.0], "stress_GPa": [-0.35, 0.0, 0.42], "volume_change_per_unit_strain": 0.07, "defect": {"change_in_formation_energy_meV": [-8, 0, -6], "mean_distance_from_Si_to_its_12_nearest_Au_Å": [2.852, 2.853, 2.854]}}}, "run_times": ["PBEsol relaxation, in the DFT code (108 atoms): 50 s on 32 vCPUs (AMD EPYC).", "PBEsol relaxation and search for lower states of the perfect supercell, in the DFT code (108 atoms): 96 s on 32 vCPUs (Intel Xeon).", "PBEsol relaxation and search for lower states, in the DFT code (108 atoms): 107 s on 32 vCPUs (AMD EPYC).", "PBEsol relaxations and searches for lower states under strain of the perfect supercell, in the DFT code, 3 runs (108 atoms): 174 to 736 s each on 32 vCPUs (AMD EPYC).", "PBEsol relaxations and searches for lower states under strain, in the DFT code, 3 runs (108 atoms): 309 to 1,332 s each on 32 vCPUs (AMD EPYC, Intel Xeon).", "r²SCAN relaxation and search for lower states of the perfect supercell, in the DFT code (108 atoms): 199 s on 32 vCPUs (AMD EPYC).", "r²SCAN relaxation and search for lower states, in the DFT code (108 atoms): 294 s on 32 vCPUs (AMD EPYC).", "RPBE relaxation and search for lower states of the perfect supercell, in the DFT code (108 atoms): 80 s on 32 vCPUs (AMD EPYC).", "RPBE relaxation and search for lower states, in the DFT code (108 atoms): 151 s on 32 vCPUs (Intel Xeon)."]}